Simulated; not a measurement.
{"formula": "MgZn2(AsO4)2", "space_group": "P2_1/c", "property": "point defect", "of": {"defect": "N on O's site", "site": ["O", "4e", 0.2132, 0.5668, 0.1357]}, "method": {"name": "r²SCAN supercell at one k-point, searched from several starting structures in PBEsol, corrected for its size, and set against HSE06's band edges", "program": "VASP 6.6.1, with our DFT code for the band edges and the permittivity, and pydefect 0.10.1 for the correction", "known_error": "Twenty-four acceptors' levels were 0.26 eV from measured ones on average, and mostly too deep; formation energies were 0.5 eV off for Schottky and Frenkel pairs, nearly all in halides, and a like calculation of neutral oxygen vacancies was 0.8 eV off."}, "notes": ["N₂ and O₂ are taken as no richer than at 1000 K and 1 bar, and all else is at 0 K.", "The remaining notes are on the crystal's structure and ground state.", "The gap in r²SCAN is typically 20 to 30% too narrow, by our tests."], "caution": "Some of these results are doubtful; see the notes after them.", "values": {"host_band_gap_eV": 4.89, "stable_charges": [0, -1], "further_charges_may_be_stable": true, "transition_levels": [{"charges": "0/-1", "above_valence_band_eV": 2.8, "below_conduction_band_eV": 2.09}], "formation_energy_with_fermi_level_at_valence_band_top_eV": {"0": 3.71, "-1": 6.51}, "formation_energy_with_fermi_level_in_mid_gap_eV": 3.71, "growth_for_these_energies": {"favours_the_defect": "most", "chemical_potentials_from_elements_at_0_K_eV": {"N": -1.03, "O": -1.67}, "in_equilibrium_with": ["N₂ gas at 1000 K and 1 bar", "solid Mg₃(AsO₄)₂ from the Materials Project", "solid Zn₃As₂O₆ from the Materials Project"]}, "unpaired_electrons": {"0": 1, "-1": 0}, "capture_of_a_carrier": {"charge_before": -1, "captures": "hole", "zero_phonon_line_eV": 2.8, "relaxation_energy_eV": 1.04, "mean_phonon_energy_meV": 60, "huang_rhys_factor": 17.3, "classical_barrier_to_nonradiative_capture_eV": 0.75, "emission_peak_if_radiative_eV": 1.76, "emission_width_at_300_K_eV": 0.65}}, "structure": {"cell": {"a": 5.296, "b": 8.401, "c": 8.871, "beta": 119.76}, "sites": [["Mg", "2a", 0, 0, 0], ["Zn", "4e", 0.0175, 0.1388, 0.6127], ["As", "4e", 0.3536, 0.6939, 0.3062], ["O", "4e", 0.1762, 0.6278, 0.7436], ["O", "4e", 0.2132, 0.5668, 0.1357], ["O", "4e", 0.2753, 0.6365, 0.4595], ["O", "4e", 0.2847, 0.1982, 0.1155]], "relaxed_in": "r²SCAN", "starting_structure": "a calculated one from the Materials Project"}, "ground_state": {"method": "r²SCAN", "program": "our DFT code", "energy_above_hull_meV_per_atom": 0, "magnetic_order": "none"}, "notes_on_the_results": {"notes": ["Charges from +1 to −1 were calculated, in a supercell of 78 atoms whose images lie 9.9 Å apart. There, at one mean-value k-point, away from Γ, VASP relaxed eleven defect structures with PBEsol, and then, with r²SCAN, the best at each charge that the defect held. A relaxation stops, often at its first step in the second functional, once it is predicted to gain under 4 meV more in the first or 8 meV in the second, and that gain is counted. One that runs out of steps may have up to 50 meV left. The size correction (after Kumagai and Oba) uses a static permittivity of 6.4 to 8.3 by axis. Of three sites it is on the one that is lowest at a charge of −1, by 0.22 and 0.53 eV in PBEsol. Its other charges were started only there, and on another site its levels may differ. Of the four sites that O has, only three were calculated.", "Aligned by the mean electrostatic potential, HSE06's valence-band top lies 0.90 eV below r²SCAN's, and its conduction-band bottom 0.44 eV above r²SCAN's, whose gap is 3.55 eV with the supercell's settings. Unless it is said below, a deep level stays put while those edges move, so its depth changes by that edge's shift.", "At a charge of −1, it has 1 As at 1.70 Å and 2 Zn at 1.91 Å, where O had 1 As at 1.69 Å and 2 Zn at 1.97 to 2.01 Å. At a charge of 0, with one unpaired electron and 80% of the atoms' spin on one N, it has 1 As at 1.78 Å and 2 Zn at 1.97 Å, where O had 1 As at 1.69 Å and 2 Zn at 1.97 to 2.01 Å. At a charge of +1, it has 1 As at 1.78 Å and 2 Zn at 1.98 Å, where O had 1 As at 1.69 Å and 2 Zn at 1.97 to 2.01 Å.", "At a charge of −1 the defect can capture a hole from the valence-band top, which frees 2.80 eV. The atoms then move, by 2.6 amu^½ Å in mass-weighted distance, and give 1.04 eV to phonons, so the emission peaks at 1.76 eV. Of that relaxation, 0.39 eV is the correction for the cell's size, mostly for the ions' polarisation beyond it. The motion and its forces are only those within the cell. By the forces that set off that motion, the phonons' mean energy is 60 meV, and so the Huang–Rhys factor is 17. That makes the band 0.59 eV wide at half its height in the cold, and 0.65 eV at 300 K. The two states' parabolas cross 0.75 eV up, which is the classical barrier to capture without light. Any error in HSE06's gap passes into these energies. Stiff modes rule the phonons' mean energy, so the Huang–Rhys factor is a lower bound. The hole is taken from its band's edge, though by this method it first traps itself in this crystal, by 0.83 eV, which would lower the zero-phonon line by as much. In our tests in GaN, this method's emission peaks were 0.15 to 0.9 eV too low.", "At a charge of +1, but for the move of the valence-band top to HSE06's, holes are bound hardly more deeply than in the perfect crystal, if at all, and may lie on the host. So that charge isn't counted. Whether a charge more positive than 0 is stable isn't known, since that turns on an energy that this method can't give.", "These numbers aren't settled, and are only for information. With the Fermi level at the valence-band top, the formation energy came out at 3.45 eV at a charge of +1. Counted from the valence-band top, the runs put the level (+1/0) at 0.26 eV.", "Only the nearest neighbours are listed, so longer bonds may be left out. HSE06 often makes so wide a gap too narrow, by a few tenths of an eV or, in the widest, by over 2 eV, so levels may lie further from one edge or both than is given, and one just inside the true gap may be missed. The edges' error also passes into the formation energies of charged states, and of those with a shallow or localised carrier."]}, "run_times": {"this_property": ["Our DFT code, r²SCAN single point (26 atoms, 36 k-points): 28 s on 4 vCPUs (Intel Xeon).", "Our DFT code, HSE06 single point with band energies (26 atoms, 20 k-points, bands at 4 k-points): 2.4 min on 16 vCPUs (Intel Xeon).", "Our DFT code, r²SCAN single point with band energies (26 atoms, 60 k-points, bands at 4 k-points): 6 s on 16 vCPUs (AMD EPYC).", "Our DFT code, r²SCAN DFPT Γ-point phonons, permittivity and Born charges with their ground state (26 atoms, 36 k-points, further k-points of its own for the field's response): 1.9 min on 16 vCPUs (Intel Xeon).", "pydefect, finite-size charge corrections, 11 runs: 2 to 4 s each on 4 vCPUs (AMD EPYC), summing to 28 s.", "Its runs, timed or not, include those on the perfect crystal, and any on an element, but not those behind its hull of competing phases."]}}